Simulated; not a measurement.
{"material": "Hf₅Sn₃ on Si(001)", "family": "metallic compounds on silicon and germanium", "design": {"semiconductor": "Si", "face": "(001)", "contact": "Hf5Sn3"}, "name": "Hf₅Sn₃ on Si(001)", "semiconductor": "Si", "semiconductor_face": "(001)", "contact": "Hf5Sn3", "contact_structure": "relaxed from COD 1523285", "contact_space_group": "P6_3/mcm", "spin": "none, so any magnetic order is left out", "terminating_element": null, "segregated_element": null, "method": "Periodic cells of alternating semiconductor and contact, each with two interfaces and its own orientation of the contact, which takes the strain. The learned potential PET-MAD chose each cell's endings and arrangement. Our DFT code then relaxed all but the semiconductor's middle in r²SCAN (PAW, 480 eV). A barrier joins r²SCAN's Fermi level to the bulk's HSE06 band edges through the electrostatic potential in that middle, with spin–orbit coupling in the valence edge. It and the interface energy are means of the cell's two interfaces. The interface energy is against the bulk semiconductor and the strained contact, whose strain energy is the learned potential's, at the chemical potentials given, which are in the middle of any range that is left free, and against the pure element for any added atoms. That with no reservoir has each cell at the potentials that favour it least, of those that the two crystals allow. A relaxation has settled once its forces are under 0.12 eV/Å and the next step promises under 0.03 eV, or once they are under 0.35 eV/Å and two steps have gained under 0.03 eV.", "check_against_measurements": {"summary": "This method failed its comparison with measurements on such contacts. Against published barriers of 12 compound contacts on Si and Ge, half of them sputtered nitrides and most with one reading, it was 0.30 eV off (root mean square). The difference between two contacts was 0.36 eV off, which is worse than the 0.26 eV of predicting none, and had the right sign in only 7 of 18 pairs that differ by 0.2 eV or more. Three of the nitrides, including the worst miss, had an amorphous layer at the interface, which the calculation lacks, but it fails without them too. SiGe and interface energies are unchecked. So these values are this method's, and aren't known to be a real contact's.", "properties": {}}, "notes": ["every interface is clean and at 0 K; the search lets the outer 3 to 4 Å of each crystal mix, which for a reactive metal can take up most or all of the contact, as that may be only 11 Å thick", "the search is short and can miss the lowest arrangement, and the barriers have no image lowering or band bending", "the k-mesh is shifted to leave out the zone's centre, so states at a band's very edge aren't sampled; a negative barrier means that the Fermi level lies in the band, and its size is rough", "VASP supplied the band edges' small steps from the k-mesh to the true extrema, and the spin–orbit shift"], "caution": "Some of these results are doubtful; see the notes after them.", "electron_barrier_eV": 0.29, "hole_barrier_eV": 0.82, "hse06_band_gap_eV": 1.12, "interface_energy_J_per_m2": 0.29, "interface_energy_with_no_reservoir_J_per_m2": 0.82, "values_are": "means over the cells", "cells_without_a_result": 0, "barrier_standard_error_eV": 0.14, "barrier_standard_error_is": "from the 0.14 eV by which such a contact's cells usually scatter", "chemical_potentials_against_the_elements_eV": {"Si": 0.0, "Hf": -0.38, "Sn": -0.64}, "cells": [{"contact_face": "(10-10)", "contact_strains_percent": [-2.9, -4.6], "area_angstrom2": 88.8, "formula": "Hf42Si100Sn16", "electron_barrier_eV": 0.29, "hole_barrier_eV": 0.82, "interface_energy_J_per_m2": 0.29, "rough_electron_barriers_at_the_semiconductors_upper_and_lower_faces_from_the_field_in_its_middle_eV": [0.39, 0.2], "depth_of_the_deepest_atom_whose_bonding_differs_from_the_bulks_angstrom": 3.9, "k_mesh": [6, 2, 1], "largest_force_eV_per_angstrom": 0.102, "relaxation_settled": true, "thickest_mixed_layer_angstrom": 2.4, "contact_atoms": 58, "contact_atoms_over_3.6_angstrom_from_the_semiconductors": 32, "structure_from_the_learned_potential": {"lattice_angstrom": [[3.846, 3.846, 0.0], [-11.539, 11.539, 0.0], [2.498, -3.128, 35.627]], "species": ["Hf", "Hf", "Hf", "Sn", "Sn", "Hf", "Sn", "Sn", "Hf", "Hf", "Hf", "Hf", "Hf", "Si", "Hf", "Hf", "Si", "Si", "Hf", "Si", "Si", "Si", "Si", "Si", "Si", "Si", "Hf", "Si", "Si", "Si", "Si", "Si", "Si", "Si", "Si", "Si", "Si", "Si", "Si", "Si", "Si", "Si", "Si", "Si", "Si", "Si", "Si", "Si", "Si", "Si", "Si", "Si", "Si", "Si", "Si", "Si", "Si", "Si", "Si", "Si", "Si", "Si", "Si", "Si", "Si", "Si", "Si", "Si", "Si", "Si", "Si", "Si", "Si", "Si", "Si", "Si", "Si", "Si", "Si", "Si", "Si", "Si", "Si", "Si", "Si", "Si", "Si", "Si", "Si", "Si", "Si", "Si", "Si", "Si", "Si", "Si", "Si", "Si", "Si", "Si", "Si", "Si", "Si", "Si", "Si", "Hf", "Si", "Si", "Si", "Si", "Si", "Si", "Si", "Si", "Hf", "Si", "Si", "Hf", "Hf", "Si", "Si", "Hf", "Hf", "Hf", "Hf", "Hf", "Sn", "Sn", "Sn", "Sn", "Hf", "Hf", "Hf", "Hf", "Hf", "Hf", "Hf", "Hf", "Hf", "Hf", "Hf", "Hf", "Sn", "Sn", "Sn", "Sn", "Sn", "Sn", "Sn", "Sn", "Hf", "Hf", "Hf", "Hf", "Hf", "Hf", "Hf", "Hf"], "cartesian_positions_angstrom": [[-9.998, 12.358, -14.706], [-4.312, 6.528, -14.674], [0.898, 5.286, -14.632], [-1.403, 7.417, -14.578], [-2.016, 4.38, -14.579], [-4.817, 11.014, -14.599], [-7.049, 13.275, -14.55], [-7.79, 10.135, -14.514], [-2.936, 9.105, -12.72], [2.894, 3.357, -12.677], [-0.491, 2.766, -12.642], [-6.268, 8.625, -12.544], [-3.655, 3.951, -12.258], [-10.047, 12.549, -12.085], [-7.456, 11.769, -12.07], [-9.404, 9.87, -11.96], [-4.414, 6.737, -12.019], [0.939, 5.076, -11.958], [-1.74, 5.854, -11.883], [-4.753, 11.034, -11.895], [-0.353, 1.128, -10.447], [-3.91, 9.422, -10.278], [-7.481, 9.757, -10.234], [-7.746, 14.001, -10.209], [-3.913, 5.359, -10.042], [0.093, 6.523, -9.988], [-0.008, 3.691, -9.705], [-9.552, 9.663, -9.0], [-9.642, 13.416, -8.937], [-1.928, 5.807, -8.878], [-2.017, 9.604, -8.831], [-5.709, 9.569, -8.796], [1.916, 5.716, -8.748], [-5.765, 11.585, -7.565], [-9.57, 11.534, -7.536], [1.876, 3.761, -7.435], [-1.874, 3.862, -7.464], [-5.781, 7.662, -7.443], [-1.952, 7.696, -7.462], [-7.722, 7.703, -6.131], [-7.669, 11.546, -6.148], [-3.849, 3.852, -6.14], [-3.857, 7.678, -6.096], [-11.505, 11.536, -6.158], [-0.0, 3.845, -6.059], [-7.693, 9.616, -4.76], [-7.693, 13.462, -4.76], [-3.846, 5.77, -4.76], [-3.846, 9.616, -4.76], [0.0, 1.923, -4.76], [0.0, 5.77, -4.76], [-5.77, 5.77, -3.4], [-5.77, 9.616, -3.4], [-1.923, 1.923, -3.4], [-1.923, 5.77, -3.4], [-9.616, 9.616, -3.4], [-9.616, 13.462, -3.4], [-5.77, 7.693, -2.04], [-5.77, 11.539, -2.04], [-1.923, 3.846, -2.04], [-1.923, 7.693, -2.04], [-9.616, 11.539, -2.04], [1.923, 3.846, -2.04], [-3.846, 3.846, -0.68], [-3.846, 7.693, -0.68], [-11.539, 11.539, -0.68], [0.0, 3.846, -0.68], [-7.693, 7.693, -0.68], [-7.693, 11.539, -0.68], [-3.846, 5.77, 0.68], [-3.846, 9.616, 0.68], [0.0, 1.923, 0.68], [0.0, 5.77, 0.68], [-7.693, 9.616, 0.68], [-7.693, 13.462, 0.68], [-1.923, 1.923, 2.04], [-1.923, 5.77, 2.04], [-9.616, 9.616, 2.04], [-9.616, 13.462, 2.04], [-5.77, 5.77, 2.04], [-5.77, 9.616, 2.04], [-1.923, 3.846, 3.4], [-1.923, 7.693, 3.4], [-9.616, 11.539, 3.4], [1.923, 3.846, 3.4], [-5.77, 7.693, 3.4], [-5.77, 11.539, 3.4], [-11.539, 11.539, 4.76], [0.0, 3.846, 4.76], [-7.693, 7.693, 4.76], [-7.693, 11.539, 4.76], [-3.846, 3.846, 4.76], [-3.846, 7.693, 4.76], [-0.079, 1.904, 6.106], [-0.034, 5.763, 6.204], [-7.635, 9.626, 6.064], [-7.808, 13.474, 6.092], [-3.67, 5.75, 6.098], [-3.803, 9.634, 6.154], [-1.695, 9.494, 7.382], [1.786, 1.905, 7.498], [1.901, 5.704, 7.552], [-9.638, 9.698, 7.234], [-5.853, 9.763, 7.64], [-1.921, 5.731, 7.694], [-3.497, 10.242, 8.952], [-5.794, 11.835, 8.819], [-9.533, 11.47, 8.76], [-2.027, 7.775, 9.02], [-2.115, 3.665, 9.002], [1.708, 3.775, 8.952], [-5.18, 8.078, 9.335], [-7.778, 14.438, 9.536], [-7.506, 9.08, 9.528], [-2.104, 5.64, 10.759], [-4.909, 6.23, 10.895], [0.612, 4.959, 10.823], [-7.767, 11.522, 10.872], [-9.702, 9.605, 11.074], [-10.552, 12.326, 11.041], [-5.151, 10.592, 11.071], [-0.149, 7.537, 10.993], [-0.878, 2.644, 11.411], [-3.396, 8.6, 11.446], [2.447, 3.2, 11.786], [-6.606, 8.141, 11.879], [-2.404, 4.091, 13.424], [-1.749, 7.173, 13.421], [-7.464, 13.025, 13.506], [-8.179, 9.956, 13.52], [-4.654, 6.24, 13.573], [0.51, 5.005, 13.537], [-10.386, 12.097, 13.667], [-5.27, 10.85, 13.662], [2.504, 3.03, 15.366], [-3.255, 8.777, 15.345], [-0.888, 2.554, 15.358], [-6.628, 8.338, 15.348], [-5.904, 13.386, 15.982], [-0.164, 7.592, 15.89], [-7.83, 11.472, 15.987], [-2.08, 5.66, 15.919], [-10.576, 12.259, 16.55], [-4.797, 6.48, 16.513], [0.649, 4.866, 16.497], [-5.083, 10.641, 16.548], [-7.992, 13.54, 18.06], [-2.211, 7.745, 18.037], [-1.95, 3.598, 18.019], [-7.659, 9.37, 18.027], [2.711, 4.724, 18.612], [-2.997, 10.482, 18.616], [0.794, 2.796, 18.578], [-4.931, 8.558, 18.616], [-0.398, 5.888, 19.185], [-6.133, 11.691, 19.195], [-9.51, 11.217, 19.191], [-3.77, 5.455, 19.203]]}, "structure_relaxed_in_r2scan": {"lattice_angstrom": [[3.846, 3.846, 0.0], [-11.539, 11.539, 0.0], [2.484, -3.078, 35.648]], "species": ["Hf", "Hf", "Hf", "Sn", "Sn", "Hf", "Sn", "Sn", "Hf", "Hf", "Hf", "Hf", "Hf", "Si", "Hf", "Hf", "Si", "Si", "Hf", "Si", "Si", "Si", "Si", "Si", "Si", "Si", "Hf", "Si", "Si", "Si", "Si", "Si", "Si", "Si", "Si", "Si", "Si", "Si", "Si", "Si", "Si", "Si", "Si", "Si", "Si", "Si", "Si", "Si", "Si", "Si", "Si", "Si", "Si", "Si", "Si", "Si", "Si", "Si", "Si", "Si", "Si", "Si", "Si", "Si", "Si", "Si", "Si", "Si", "Si", "Si", "Si", "Si", "Si", "Si", "Si", "Si", "Si", "Si", "Si", "Si", "Si", "Si", "Si", "Si", "Si", "Si", "Si", "Si", "Si", "Si", "Si", "Si", "Si", "Si", "Si", "Si", "Si", "Si", "Si", "Si", "Si", "Si", "Si", "Si", "Si", "Hf", "Si", "Si", "Si", "Si", "Si", "Si", "Si", "Si", "Hf", "Si", "Si", "Hf", "Hf", "Si", "Si", "Hf", "Hf", "Hf", "Hf", "Hf", "Sn", "Sn", "Sn", "Sn", "Hf", "Hf", "Hf", "Hf", "Hf", "Hf", "Hf", "Hf", "Hf", "Hf", "Hf", "Hf", "Sn", "Sn", "Sn", "Sn", "Sn", "Sn", "Sn", "Sn", "Hf", "Hf", "Hf", "Hf", "Hf", "Hf", "Hf", "Hf"], "cartesian_positions_angstrom": [[-10.009, 12.358, -14.737], [-4.25, 6.438, -14.7], [0.91, 5.222, -14.638], [-1.386, 7.37, -14.598], [-1.994, 4.319, -14.594], [-4.873, 11.007, -14.658], [-7.078, 13.3, -14.526], [-7.773, 10.055, -14.463], [-3.002, 9.082, -12.888], [2.853, 3.323, -12.625], [-0.556, 2.722, -12.612], [-6.342, 8.656, -12.272], [-3.645, 3.908, -12.257], [-10.109, 12.494, -12.124], [-7.515, 11.78, -12.088], [-9.42, 9.835, -11.887], [-4.487, 6.726, -12.083], [0.885, 5.031, -11.968], [-1.799, 5.881, -11.92], [-4.834, 11.039, -11.95], [-0.385, 1.094, -10.44], [-3.818, 9.514, -10.38], [-7.539, 10.12, -10.076], [-7.763, 13.977, -10.13], [-3.938, 5.469, -10.134], [0.095, 6.429, -10.035], [-0.041, 3.656, -9.71], [-9.568, 9.643, -8.936], [-9.667, 13.404, -8.888], [-1.96, 5.801, -8.913], [-1.996, 9.611, -8.834], [-5.655, 9.535, -8.876], [1.873, 5.703, -8.74], [-5.742, 11.534, -7.572], [-9.575, 11.52, -7.501], [1.887, 3.754, -7.407], [-1.906, 3.861, -7.462], [-5.766, 7.669, -7.459], [-1.949, 7.688, -7.478], [-7.707, 7.704, -6.132], [-7.652, 11.538, -6.146], [-3.862, 3.85, -6.131], [-3.851, 7.681, -6.101], [-11.504, 11.536, -6.132], [-0.012, 3.849, -6.074], [-7.693, 9.616, -4.76], [-7.693, 13.462, -4.76], [-3.846, 5.77, -4.76], [-3.846, 9.616, -4.76], [0.0, 1.923, -4.76], [0.0, 5.77, -4.76], [-5.77, 5.77, -3.4], [-5.77, 9.616, -3.4], [-1.923, 1.923, -3.4], [-1.923, 5.77, -3.4], [-9.616, 9.616, -3.4], [-9.616, 13.462, -3.4], [-5.77, 7.693, -2.04], [-5.77, 11.539, -2.04], [-1.923, 3.846, -2.04], [-1.923, 7.693, -2.04], [-9.616, 11.539, -2.04], [1.923, 3.846, -2.04], [-3.846, 3.846, -0.68], [-3.846, 7.693, -0.68], [-11.539, 11.539, -0.68], [0.0, 3.846, -0.68], [-7.693, 7.693, -0.68], [-7.693, 11.539, -0.68], [-3.846, 5.77, 0.68], [-3.846, 9.616, 0.68], [0.0, 1.923, 0.68], [0.0, 5.77, 0.68], [-7.693, 9.616, 0.68], [-7.693, 13.462, 0.68], [-1.923, 1.923, 2.04], [-1.923, 5.77, 2.04], [-9.616, 9.616, 2.04], [-9.616, 13.462, 2.04], [-5.77, 5.77, 2.04], [-5.77, 9.616, 2.04], [-1.923, 3.846, 3.4], [-1.923, 7.693, 3.4], [-9.616, 11.539, 3.4], [1.923, 3.846, 3.4], [-5.77, 7.693, 3.4], [-5.77, 11.539, 3.4], [-11.539, 11.539, 4.76], [0.0, 3.846, 4.76], [-7.693, 7.693, 4.76], [-7.693, 11.539, 4.76], [-3.846, 3.846, 4.76], [-3.846, 7.693, 4.76], [-0.072, 1.913, 6.092], [-0.017, 5.763, 6.216], [-7.643, 9.628, 6.079], [-7.809, 13.473, 6.097], [-3.658, 5.756, 6.096], [-3.812, 9.627, 6.138], [-1.726, 9.479, 7.305], [1.769, 1.919, 7.498], [1.938, 5.69, 7.559], [-9.64, 9.712, 7.276], [-5.845, 9.726, 7.652], [-1.917, 5.755, 7.691], [-3.469, 10.232, 8.952], [-5.757, 11.816, 8.843], [-9.585, 11.509, 8.789], [-2.01, 7.804, 9.037], [-2.244, 3.678, 8.965], [1.733, 3.77, 8.99], [-5.197, 8.104, 9.375], [-7.82, 14.205, 9.52], [-7.509, 9.101, 9.575], [-2.077, 5.649, 10.727], [-4.863, 6.241, 10.92], [0.615, 4.956, 10.827], [-7.771, 11.535, 10.832], [-9.709, 9.608, 11.122], [-10.604, 12.311, 10.994], [-5.084, 10.607, 11.092], [-0.124, 7.529, 11.012], [-0.902, 2.642, 11.382], [-3.354, 8.586, 11.43], [2.427, 3.189, 11.764], [-6.551, 8.152, 11.904], [-2.375, 4.097, 13.425], [-1.761, 7.188, 13.419], [-7.508, 13.03, 13.502], [-8.158, 9.958, 13.519], [-4.644, 6.244, 13.621], [0.515, 5.013, 13.547], [-10.427, 12.11, 13.634], [-5.273, 10.856, 13.667], [2.493, 3.02, 15.383], [-3.259, 8.788, 15.328], [-0.89, 2.56, 15.347], [-6.642, 8.337, 15.374], [-5.909, 13.38, 15.97], [-0.162, 7.604, 15.868], [-7.835, 11.467, 15.989], [-2.088, 5.679, 15.915], [-10.591, 12.257, 16.532], [-4.803, 6.494, 16.552], [0.64, 4.881, 16.496], [-5.085, 10.626, 16.562], [-7.999, 13.539, 18.07], [-2.216, 7.757, 18.04], [-1.957, 3.61, 18.024], [-7.665, 9.372, 18.034], [2.705, 4.727, 18.626], [-3.013, 10.491, 18.672], [0.788, 2.796, 18.571], [-4.937, 8.563, 18.702], [-0.41, 5.905, 19.213], [-6.137, 11.699, 19.198], [-9.521, 11.214, 19.193], [-3.761, 5.453, 19.269]]}}], "notes_on_the_results": {"notes": ["in its cell the two crystals have mixed, so the interface isn't abrupt: the barrier there is that of the mixed layer found, and not of the contact's own crystal and face, and the interface energy includes the heat of that reaction, as far as this thin cell and short search let it go", "the search could add or remove atoms at the chemical potentials given, as if from a reservoir, and the interface energy includes what that gained; had the two crystals been their only source, with pure elements left over, the same cells would give 0.82 J/m², or less if those elements reacted in turn"]}, "run_times": ["structure search with the learned potential PET-MAD (158 atoms): 557 s on 16 vCPUs (Intel Xeon).", "r²SCAN relaxation in our DFT code (158 atoms): 466 s on 16 vCPUs (Intel Xeon).", "r²SCAN single point in our DFT code (158 atoms): 1,577 s on 16 vCPUs (Intel Xeon)."]}